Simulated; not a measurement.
{"formula": "Ca2YMgS4", "space_group": "P2/m", "property": "plasma frequency and Fermi velocity", "method": {"name": "r²SCAN", "program": "The DFT code and BoltzTraP2 26.3.1", "known_error": "In our tests on 28 metals, its plasma frequencies missed the measured ones by 13% in the median and were mostly too high, most of all in the magnets Fe and FeSn, at 1.7 and 2.6 times the measured."}, "notes": ["BoltzTraP2 interpolated the bands from 882 irreducible k-points. The sums over the Fermi surface are at 300 K, without spin–orbit coupling. The plasma frequency is Drude's, unscreened. All electrons are taken to have one mean free path λ, which isn't calculated. Correlations that make electrons heavier are left out."], "structure": {"cell": {"a": 6.783, "b": 3.894, "c": 6.798, "beta": 109.51}, "sites": [["Ca", "1a", 0, 0, 0], ["Ca", "1e", 0.5, 0.5, 0], ["Y", "1f", 0, 0.5, 0.5], ["Mg", "1g", 0.5, 0, 0.5], ["S", "2m", 0.2538, 0, 0.7404], ["S", "2n", 0.2635, 0.5, 0.268]], "relaxed_in": "r²SCAN", "starting_structure": "a calculated one from the Alexandria database"}, "values": {"plasma_frequency_eV": 3.53, "rms_fermi_velocity_1e5_m_per_s": 6.66, "resistivity_times_mean_free_path_1e-16_ohm_m2": 26.5, "lowest_plasma_frequency_eV": 3.16, "highest_plasma_frequency_eV": 3.88, "resistivity_times_mean_free_path_along_best_axis_1e-16_ohm_m2": 23.5, "resistivity_times_mean_free_path_along_worst_axis_1e-16_ohm_m2": 32.1}, "ground_state": {"method": "r²SCAN", "program": "dft", "energy_above_hull_meV_per_atom": 56, "magnetic_order": "none"}, "notes_on_the_results": {"notes": ["The plasma frequency is 3.88 eV along b, 3.53 at 8° from [101] and 3.16 at 8° from [10−1], with a root mean square of 3.53. On their own k-mesh, these sums have 0.23 states per eV and atom at the Fermi level.", "The resistivity times λ is 23.5 × 10⁻¹⁶ Ω m² along b, 25.5 at 3° from [101] and 32.1 at 3° from [10−1], with a harmonic mean of 26.5."]}, "run_times": {"this_property": ["r²SCAN single point with band energies, 5 runs (8 atoms, 250 k-points): from 8 s (bands at 126 k-points) to 14 s (bands at 882 k-points) on 16 vCPUs (AMD EPYC), summing to 55 s.", "BoltzTraP2, band interpolation and Boltzmann transport, 3 runs (8 atoms, 2 bands): from 6 s (126 irreducible k-points) to 8 s (882 irreducible k-points) on 4 vCPUs (Intel Xeon), summing to 20 s.", "Together these used 16 vCPU-minutes."]}}